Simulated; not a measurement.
{"formula": "WRu3Ga2", "space_group": "P4/mmm", "property": "relaxed structure and formation energy", "method": {"name": "r²SCAN", "program": "dft", "known_error": "On alloys and other crystals with few anions or none in our tests, it missed measured formation enthalpies by 0.05 eV per atom and volumes by 1.5% on average. Its competing phases and elements may have used any of our builds. Put on one zero, their energies agreed within 0.13 meV per atom in nine of ten, but about one magnetic run in fifty ended in another state."}, "notes": ["A learned potential took the relaxation's first steps, and DFT finished it. No distortion of lower symmetry was looked for, except any that an order of spins or orbitals brings, so the crystal may be unstable against one.", "The values with spin–orbit coupling rest on a further run, with no atom moved. All the others leave it out.", "The hull is built from a list of measured and predicted phases of these elements, in the same method. Most of those were relaxed by a learned potential and then loosely by DFT, which in a few left the potential's cell as it was.", "In our tests the cohesive energies of 22 transition metals missed by 0.4 eV per atom on average, and a compound carries its elements' errors in proportion.", "The states at the Fermi level are averaged over about 0.1 eV.", "A label such as Ru1 counts that element's sites, in the structure's order.", "The formation energy is relative to bcc W, hcp Ru and α-Ga.", "Our list of phases has no other structure of this formula, so none was compared."], "values": {"formation_energy_eV_per_atom": -0.264, "energy_above_hull_meV_per_atom": 39, "cohesive_energy_eV_per_atom": 5.69, "band_gap_eV": 0.0, "states_at_fermi_level_per_eV_per_atom": 0.59, "unenhanced_sommerfeld_coefficient_mJ_per_K2_per_mol_of_atoms": 1.38, "density_g_per_cm3": 12.43, "volume_Å3_per_atom": 13.95, "magnetic_order": "none", "formation_energy_with_spin_orbit_eV_per_atom": -0.258, "band_gap_with_spin_orbit_eV": 0.0, "states_at_fermi_level_with_spin_orbit_per_eV_per_atom": 0.58, "dimensions_of_bonding": 3, "is_polar": false, "nearest_neighbours_Å": {"Ru–Ga": 2.58, "W–Ru": 2.65}, "neighbours": {"W": "8 Ru at 2.65 Å, 4 W at 3.03 Å and 2 Ga at 3.12 Å", "Ru1": "8 Ga at 2.58 Å and 6 Ru (2 at 3.00 and 4 at 3.03 Å)", "Ru2": "4 W at 2.65 Å, 4 Ga at 2.66 Å and 6 Ru (1 at 3.00, 4 at 3.03 and 1 at 3.10 Å)", "Ga": "8 Ru (4 at 2.58 and 4 at 2.66 Å), 5 Ga (1 at 2.86 and 4 at 3.03 Å) and 1 W at 3.12 Å"}, "lowest_mixture_of_other_formulas": [{"formula": "WRu4Ga3", "space_group": "R-3m", "share_of_atoms": 0.889, "formation_energy_eV_per_atom": -0.337, "structure_is_from": "Alexandria"}, {"formula": "WRu3", "space_group": "P6_3/mmc", "share_of_atoms": 0.074, "formation_energy_eV_per_atom": -0.051, "structure_is_from": "the Materials Project"}, {"formula": "W", "share_of_atoms": 0.037}], "energy_above_that_mixture_meV_per_atom": 39}, "structure": {"cell": {"a": 3.032, "c": 9.106}, "sites": [["W", "1a", 0, 0, 0], ["Ru", "1d", 0.5, 0.5, 0.5], ["Ru", "2h", 0.5, 0.5, 0.1703], ["Ga", "2g", 0, 0, 0.3432]], "relaxed_in": "r²SCAN", "before_relaxation": {"source": "a calculated one from the Alexandria database", "space_group": "P4/mmm", "cell": {"a": 3.059, "c": 9.199}, "sites": [["W", "1a", 0, 0, 0], ["Ru", "1d", 0.5, 0.5, 0.5], ["Ru", "2h", 0.5, 0.5, 0.1702], ["Ga", "2g", 0, 0, 0.3427]]}}, "notes_on_the_results": {"notes": ["No lower state came from starting with parallel or opposed spins."]}, "run_times": {"relaxation_and_ground_state": ["The learned potential PET-MAD, first guess at the structure, which DFT may not use (6 atoms): 23 s on 4 vCPUs (Intel Xeon).", "r²SCAN single point, 12 runs: from 6 s (6 atoms, 384 k-points, light settings) to 25 s (12 atoms, 200 k-points, spin-polarised, light settings) on 4 vCPUs, summing to 2.4 min.", "r²SCAN relaxation (6 atoms, 432 k-points, 5 steps): 11 s on 4 vCPUs (AMD EPYC).", "r²SCAN relaxation (6 atoms, 1,024 k-points, 5 steps): 9 s on 16 vCPUs (AMD EPYC).", "r²SCAN single point with band energies (6 atoms, 486 k-points, bands at 234 k-points): 16 s on 4 vCPUs (AMD EPYC).", "r²SCAN single point with density of states (6 atoms, 200 k-points, 1,600-point k-mesh for the density of states): 9 s on 4 vCPUs (AMD EPYC).", "r²SCAN+SOC single point with density of states (6 atoms, 200 k-points, 1,600-point k-mesh for the density of states): 11 s on 16 vCPUs (AMD EPYC).", "Together these used 19 vCPU-minutes."]}}